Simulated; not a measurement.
{"formula": "BaY4Si5O17", "space_group": "P2_1/m", "property": "point defect", "of": {"defect": "Ba vacancy"}, "method": {"name": "r²SCAN supercell at one k-point, searched from several starting structures in PBEsol, corrected for its size, and set against HSE06's band edges", "program": "VASP 6.6.1, with our DFT code for the band edges and the permittivity, and pydefect 0.10.1 for the correction", "known_error": "This sort of defect wasn't checked systematically, but donors' levels deeper than 0.1 eV were 0.4 eV from measured ones on average, and anion vacancies' 0.6 eV, and localised holes were up to 0.8 eV too deep; formation energies were 0.5 eV off for Schottky and Frenkel pairs, nearly all in halides, and a like calculation of neutral oxygen vacancies was 0.8 eV off."}, "notes": ["Charges from +2 to −2 were calculated, in a supercell of 162 atoms whose images lie 10.0 Å apart. There, at one mean-value k-point, away from Γ, VASP relaxed 44 defect structures with PBEsol, and then, with r²SCAN, the best at each charge that the defect held. A relaxation stops, often at its first step in the second functional, once it is predicted to gain under 4 meV more in the first or 8 meV in the second, and that gain is counted. One that runs out of steps may have up to 50 meV left. The size correction (after Kumagai and Oba) uses a static permittivity of 8.8 to 10.8 by axis.", "The remaining notes are on the crystal's structure and ground state.", "The gap in r²SCAN is typically 20 to 30% too narrow, by our tests."], "caution": "Some of these results are doubtful; see the notes after them.", "values": {"host_band_gap_eV": 6.64, "stable_charges": [2, -1, -2], "transition_levels": [{"charges": "+2/-1", "above_valence_band_eV": null, "below_conduction_band_eV": null}, {"charges": "-1/-2", "above_valence_band_eV": 2.05, "below_conduction_band_eV": 4.59, "kind": "hole localised at the defect"}], "formation_energy_with_fermi_level_at_valence_band_top_eV": {"+2": 2.35, "+1": 3.36, "0": 4.59, "-1": 4.91, "-2": 6.96}, "formation_energy_with_fermi_level_in_mid_gap_eV": 0.31, "growth_for_these_energies": {"favours_the_defect": "most", "chemical_potentials_from_elements_at_0_K_eV": {"Ba": -6.34}, "in_equilibrium_with": ["O₂ gas at 1000 K and 1 bar", "solid Y₂Si₂O₇ from the Materials Project", "solid BaY₂Si₃O₁₀ from the Materials Project", "solid SiO₂ from the Materials Project"]}, "opposite_growth": {"chemical_potentials_from_elements_at_0_K_eV": {"Ba": -2.53}, "in_equilibrium_with": ["elemental Si", "solid Y₂Si₂O₇ from the Materials Project", "solid BaY₂Si₃O₁₀ from the Materials Project", "solid Y₂SiO₅ from the Materials Project"], "adds_to_formation_energy_eV": 3.81}, "unpaired_electrons": {"+2": 0, "-1": 1, "-2": 0}, "capture_of_a_carrier": {"charge_before": -1, "captures": "electron", "zero_phonon_line_eV": 4.59, "relaxation_energy_eV": 1.36, "mean_phonon_energy_meV": 74, "huang_rhys_factor": 18.4, "classical_barrier_to_nonradiative_capture_eV": 1.92, "emission_peak_if_radiative_eV": 3.23, "emission_width_at_300_K_eV": 0.79}}, "structure": {"cell": {"a": 5.542, "b": 19.794, "c": 6.881, "beta": 106.65}, "sites": [["Ba", "2e", 0.2433, 0.25, 0.3107], ["Y", "4f", 0.3011, 0.0389, 0.6182], ["Y", "4f", 0.3523, 0.6584, 0.0185], ["Si", "2e", 0.0644, 0.25, 0.7807], ["Si", "4f", 0.1968, 0.0608, 0.0956], ["Si", "4f", 0.2284, 0.6358, 0.4927], ["O", "2a", 0, 0, 0], ["O", "2e", 0.3559, 0.25, 0.9186], ["O", "2e", 0.8665, 0.25, 0.9142], ["O", "4f", 0.0184, 0.1837, 0.6304], ["O", "4f", 0.0437, 0.1284, 0.1151], ["O", "4f", 0.1031, 0.5635, 0.5188], ["O", "4f", 0.3624, 0.6735, 0.703], ["O", "4f", 0.3696, 0.0732, 0.9412], ["O", "4f", 0.3741, 0.0342, 0.3131], ["O", "4f", 0.4194, 0.6295, 0.3516]], "relaxed_in": "r²SCAN", "starting_structure": "a calculated one from the Materials Project"}, "ground_state": {"method": "r²SCAN", "program": "our DFT code", "energy_above_hull_meV_per_atom": 0, "magnetic_order": "none"}, "notes_on_the_results": {"notes": ["Aligned by the mean electrostatic potential, HSE06's valence-band top lies 0.81 eV below r²SCAN's, and its conduction-band bottom 0.28 eV above r²SCAN's, whose gap is 5.56 eV with the supercell's settings. Unless it is said below, a deep level stays put while those edges move, so its depth changes by that edge's shift.", "The level (+2/−1) isn't settled, since if the localised hole comes out too deep, it comes out too near the valence band. The crossing (+2/−2) doesn't depend on that, and lies 1.15 eV above the valence-band top. At the level (−1/−2) the hole is localised on a single O (one with 1 Si and 1 Y neighbours). Its energy is taken from the orbital that it empties, in the distorted cell with that orbital filled, since r²SCAN would spread it out, and moves with the valence-band top from r²SCAN to HSE06.", "At a charge of −2, its 8 nearest O (at first 2.68 to 3.11 Å away) move by up to 0.7 Å outwards. At a charge of +2, one O atom nearby moves 3.2 Å, into the empty site, and then has 2 O at 1.46 Å. At a charge of −1 the defect has the localised hole. 79% of its orbital is on one O. The O's bond to Si, of 1.59 Å, lengthens by 0.08 Å, and its bond to Y, of 2.13 Å, lengthens by 0.19 Å. The angle between those two bonds opens from 140° to 149°.", "At a charge of 0 it or the atoms near it can rearrange, but the best such structure that was found misses being stable by 0.54 eV where it comes nearest: one O atom nearby moves 1.3 Å, and then has 1 O at 1.52 Å and 1 Si at 1.73 Å, while 4 other O atoms move 0.7 to 1.1 Å.", "At a charge of −1 the defect can capture an electron from the conduction-band bottom, which frees 4.59 eV. The atoms then move, by 3.2 amu^½ Å in mass-weighted distance, and give 1.36 eV to phonons, so the emission peaks at 3.23 eV. Of that relaxation, 0.24 eV is the correction for the cell's size, mostly for the ions' polarisation beyond it. The motion and its forces are only those within the cell. By the forces that set off that motion, the phonons' mean energy is 74 meV, and so the Huang–Rhys factor is 18. That makes the band 0.75 eV wide at half its height in the cold, and 0.79 eV at 300 K. The two states' parabolas cross 1.9 eV up, which is the classical barrier to capture without light. Any error in HSE06's gap passes into these energies. Stiff modes rule the phonons' mean energy, so the Huang–Rhys factor is a lower bound. The electron is taken from its band's edge, though by this method it first traps itself in this crystal, by 0.44 eV, which would lower the zero-phonon line by as much. In our tests in GaN, this method's emission peaks were 0.15 to 0.9 eV too low.", "At a charge of 0 at least one starting structure didn't settle, or rearranged the whole cell, and is left out. At a charge of 0 or above, the vacancy's holes can bond the anions around it in many ways. So further starting structures brought those anions together, or moved one towards the empty site. The most promising new structures, if any, were also relaxed in r²SCAN, and count where it finds them clearly lower. A still lower one isn't ruled out.", "By this method a hole also traps itself in the perfect crystal, by 1.13 eV, so no more than the rest of its depth binds it to the defect.", "These numbers aren't settled, and are only for information. Counted from the valence-band top, the runs put the level (+2/−1) at 0.85 eV.", "O₂ is taken as no richer than at 1000 K and 1 bar, and all else is at 0 K. With the Fermi level less than 3.16 eV below the conduction-band bottom its energy is below zero, so it would form until it had pushed the Fermi level back.", "Only the nearest neighbours are listed, so longer bonds may be left out. HSE06 often makes so wide a gap too narrow, by a few tenths of an eV or, in the widest, by over 2 eV, so levels may lie further from one edge or both than is given, and one just inside the true gap may be missed. The edges' error also passes into the formation energies of charged states, and of those with a shallow or localised carrier."]}, "run_times": {"this_property": ["Our DFT code, r²SCAN single point (54 atoms, 12 k-points): 11 s on 16 vCPUs (AMD EPYC).", "Our DFT code, HSE06 single point with band energies (54 atoms, 10 k-points, bands at 2 k-points): 4.4 min on 32 vCPUs (AMD EPYC).", "Our DFT code, r²SCAN single point with band energies (54 atoms, 24 k-points, bands at 4 k-points): 20 s on 16 vCPUs (AMD EPYC).", "Our DFT code, r²SCAN DFPT Γ-point phonons, permittivity and Born charges with their ground state (54 atoms, 12 k-points, further k-points of its own for the field's response): 5.2 min on 16 vCPUs (AMD EPYC).", "pydefect, finite-size charge corrections, 42 runs: 2 to 6 s each on 4 vCPUs, summing to 2.4 min.", "Its runs, timed or not, include those on the perfect crystal, and any on an element, but not those behind its hull of competing phases."]}}